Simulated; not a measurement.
{"formula": "ScMnPd2", "space_group": "Fm-3m", "property": "relaxed structure and formation energy", "method": {"name": "r²SCAN", "program": "dft", "known_error": "On magnetic metals in our tests, it missed measured formation enthalpies by 0.08 eV per atom and volumes by 2% on average. Its competing phases and elements may have used any of our builds. Put on one zero, their energies agreed within 0.13 meV per atom in nine of ten, but about one magnetic run in fifty ended in another state."}, "notes": ["A learned potential took the relaxation's first steps, and DFT finished it. No distortion of lower symmetry was looked for, except any that an order of spins or orbitals brings, so the crystal may be unstable against one.", "The hull is built from a list of measured and predicted phases of these elements, in the same method. Most of those were relaxed by a learned potential and then loosely by DFT, which in a few left the potential's cell as it was.", "In our tests the cohesive energies of 22 transition metals missed by 0.4 eV per atom on average, and a compound carries its elements' errors in proportion.", "The states at the Fermi level are averaged over about 0.1 eV.", "The formation energy is relative to hcp Sc (ferromagnetic in r²SCAN, unlike the real metal; the moments lower that metal by about 40 meV per Sc atom), antiferromagnetic δ-Mn (lower in r²SCAN than its usual form) and fcc Pd (ferromagnetic in r²SCAN, unlike the real metal; the moments lower that metal by about 10 meV per Pd atom).", "Our list of phases has no other structure of this formula, so none was compared.", "r²SCAN can give a metal moments that are too large, or that the real one lacks, and can choose the wrong order."], "values": {"formation_energy_eV_per_atom": -0.713, "energy_above_hull_meV_per_atom": 14, "cohesive_energy_eV_per_atom": 4.58, "band_gap_eV": 0.0, "states_at_fermi_level_per_eV_per_atom": 0.53, "unenhanced_sommerfeld_coefficient_mJ_per_K2_per_mol_of_atoms": 1.26, "density_g_per_cm3": 7.91, "volume_Å3_per_atom": 16.42, "magnetic_order": "ferromagnetic", "kind_of_order_is_decided_in_this_method": true, "net_moment_μB_per_formula_unit": 4.53, "dimensions_of_bonding": 3, "is_polar": false, "nearest_neighbours_Å": {"Mn–Pd": 2.77, "Sc–Pd": 2.77}, "neighbours": {"Sc": "8 Pd at 2.77 Å and 6 Mn at 3.20 Å", "Mn": "8 Pd at 2.77 Å and 6 Sc at 3.20 Å", "Pd": "4 Mn at 2.77 Å, 4 Sc at 2.77 Å and 6 Pd at 3.20 Å"}, "lowest_mixture_of_other_formulas": [{"formula": "MnPd", "space_group": "P4/mmm", "share_of_atoms": 0.5, "formation_energy_eV_per_atom": -0.544, "structure_is_from": "the Materials Project"}, {"formula": "ScPd", "space_group": "Pm-3m", "share_of_atoms": 0.5, "formation_energy_eV_per_atom": -0.908, "structure_is_from": "the Materials Project"}], "energy_above_that_mixture_meV_per_atom": 14}, "structure": {"cell": {"a": 6.404}, "sites": [["Sc", "4a", 0, 0, 0], ["Mn", "4b", 0.5, 0.5, 0.5], ["Pd", "8c", 0.25, 0.25, 0.25]], "relaxed_in": "r²SCAN", "before_relaxation": {"source": "a calculated one from the Alexandria database", "space_group": "Fm-3m", "cell": {"a": 6.426}, "sites": [["Sc", "4a", 0, 0, 0], ["Mn", "4b", 0.5, 0.5, 0.5], ["Pd", "8c", 0.25, 0.25, 0.25]]}}, "run_times": {"relaxation_and_ground_state": ["The learned potential PET-OMat, first guess at the structure, which DFT may not use (4 atoms): 7 s on 4 vCPUs (Intel Xeon).", "r²SCAN single point, 5 runs (spin-polarised): from 5 s (4 atoms, 5×5×5 k-mesh) to 16 s (8 atoms, 432 k-points, light settings) on 4 vCPUs (AMD EPYC), summing to 46 s.", "r²SCAN single point, 3 runs (spin-polarised): from 8 s (16 atoms, 216 k-points, light settings) to 16 s (8 atoms, 1,728 k-points) on 16 vCPUs (AMD EPYC), summing to 35 s.", "r²SCAN relaxation (4 atoms, 8×8×8 k-mesh, spin-polarised, 5 steps): 12 s on 4 vCPUs (AMD EPYC).", "r²SCAN relaxation, 2 runs (4 atoms, spin-polarised, 5 steps): 10 s (15×15×15 k-mesh) and 12 s (3,456 k-points) on 16 vCPUs (AMD EPYC).", "r²SCAN single point (8 atoms, 640 k-points, spin-polarised): 31 s on 16 vCPUs (AMD EPYC).", "r²SCAN relaxation (8 atoms, 640 k-points, spin-polarised, 5 steps): 97 s on 16 vCPUs (AMD EPYC).", "r²SCAN single point with band energies (4 atoms, 3,456 k-points, bands at 132 k-points, spin-polarised): 18 s on 4 vCPUs (AMD EPYC).", "Together these used 55 vCPU-minutes."]}}